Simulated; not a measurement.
{"formula": "RbZn(HSeO3)2Cl", "space_group": "P2/c", "property": "point defect", "of": {"defect": "Rb vacancy"}, "method": {"name": "HSE06 supercell at one k-point, with the atoms held where r²SCAN left them after a search in PBEsol, and corrected for its size", "program": "VASP 6.6.1, with our DFT code for the band gap and the permittivities, and pydefect 0.10.1 for the correction", "known_error": "This sort of defect wasn't checked systematically, but donors' levels deeper than 0.1 eV were 0.3 eV from measured ones on average, and anion vacancies' 0.5 eV; it binds localised holes less deeply than our study in r²SCAN, by up to 2 eV in the widest gaps."}, "notes": ["Charges from +1 to −1 were calculated, in a supercell of 104 atoms whose images lie 12.3 Å apart. There, at one mean-value k-point, away from Γ, VASP relaxed six defect structures with PBEsol, and then, with r²SCAN, the best at each charge that the defect held. A relaxation stops, often at its first step in the second functional, once it is predicted to gain under 4 meV more in the first or 8 meV in the second, and that gain is counted. One that runs out of steps may have up to 50 meV left. The size correction (after Kumagai and Oba) uses a static permittivity of 4.5 to 8.0 by axis.", "The remaining notes are on the crystal's structure and ground state.", "The gap in r²SCAN is typically 20 to 30% too narrow, by our tests."], "caution": "Some of these results are doubtful; see the notes after them.", "values": {"host_band_gap_eV": 5.9, "stable_charges": [0, -1], "further_charges_may_be_stable": true, "transition_levels": [{"charges": "0/-1", "above_valence_band_eV": null, "below_conduction_band_eV": null}]}, "structure": {"cell": {"a": 6.426, "b": 6.157, "c": 10.733, "beta": 103.28}, "sites": [["Rb", "2e", 0, 0.1628, 0.25], ["Zn", "2f", 0.5, 0.5605, 0.25], ["H", "4g", 0.0687, 0.341, 0.589], ["Se", "4g", 0.2954, 0.311, 0.9886], ["Cl", "2f", 0.5, 0.9338, 0.25], ["O", "4g", 0.0326, 0.2155, 0.926], ["O", "4g", 0.2463, 0.4523, 0.1157], ["O", "4g", 0.3135, 0.491, 0.3835]], "relaxed_in": "r²SCAN", "starting_structure": "a measured one from the Crystallography Open Database"}, "ground_state": {"method": "r²SCAN", "program": "our DFT code", "energy_above_hull_meV_per_atom": 0, "magnetic_order": "none"}, "notes_on_the_results": {"notes": ["VASP then ran HSE06 on two of the defect's structures and on the perfect cell, with the atoms held. Those are the states that were stable in r²SCAN or might become so, and the hybrid hasn't tested any other charge. The valence-band top is the perfect cell's highest level, moved by r²SCAN's step from its k-point to the true top, and the gap of 5.9 eV is HSE06's by our DFT code.", "As the Fermi level rises through the gap, the defect's charge goes from 0 to −1. (0/−1) isn't settled: at a charge of 0, the study in r²SCAN, with self-interaction taken out, traps its hole, and the hybrid binds it less than that study does, and by under 0.6 eV if at all, on a structure from that study. It isn't known whether the defect can turn positive.", "Counting from the valence-band top, the study from r²SCAN's energies, in the same gap, has (0/−1) at 1.28 eV. That study's energy at a charge of 0 isn't plain r²SCAN's, whose self-interaction tends to spread a carrier. The trapped hole's energy is taken from its orbital, as calculated in the same structure without that carrier.", "At a charge of −1, its 8 nearest O (at first 2.97 to 3.55 Å away) move about 0.05 Å outwards, its 2 nearest Cl (at first 3.51 Å away) move about 0.15 Å outwards, and its 2 nearest H (at first 3.59 Å away) move about 0.05 Å inwards.", "With self-interaction taken out, the study in r²SCAN traps a hole 1.28 eV from the valence-band top, at a charge of 0. Methods can differ by half an eV or more on such a carrier, even on one structure.", "These further numbers aren't settled. A state at a charge of 0 isn't counted, since a carrier is bound less than in r²SCAN with its self-interaction taken out. If it is counted, then by HSE06's own states, at 0 and −1, (0/−1) lies 0.28 eV above the valence-band top.", "No starting structure put a second hole into the first one's distortion, so a state with two may lie lower than any here, which would deepen its level or add one.", "HSE06 often makes so wide a gap too narrow, by a few tenths of an eV or, in the widest, by over 2 eV, so levels may lie further from one edge or both than is given, and one just inside the true gap may be missed."]}, "run_times": {"this_property": ["Our DFT code, r²SCAN single point (26 atoms, 24 k-points): 14 s on 4 vCPUs (Intel Xeon).", "Our DFT code, HSE06 single point with band energies (26 atoms, 12 k-points, bands at 1 k-point): 61 s on 16 vCPUs (Intel Xeon).", "Our DFT code, r²SCAN single point with band energies (26 atoms, 48 k-points, bands at 4 k-points): 13 s on 16 vCPUs (Intel Xeon).", "Our DFT code, r²SCAN DFPT Γ-point phonons, permittivity and Born charges with their ground state (26 atoms, 24 k-points, further k-points of its own for the field's response): 77 s on 16 vCPUs (Intel Xeon).", "pydefect, finite-size charge corrections, 17 runs: 2 to 4 s each on 4 vCPUs, summing to 43 s.", "Its runs, timed or not, include those on the perfect crystal, and the semilocal search for the defect's structures."]}}